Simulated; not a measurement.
{"formula": "Cs2SrCaBi2", "space_group": "P-4m2", "property": "relaxed structure and formation energy", "method": {"name": "r²SCAN+rVV10", "program": "our DFT code"}, "notes": ["A learned potential took the relaxation's first steps, and DFT finished it. No distortion of lower symmetry was looked for, except any that an order of spins or orbitals brings, so the crystal may be unstable against one.", "The values with spin–orbit coupling rest on a further run, with no atom moved. All the others leave it out. In our tests on six compounds, our DFT code and VASP differed by 0.01 eV per atom on average in the coupling's effect on the formation energy.", "The hull is built from a list of measured and predicted phases of these elements, in the same method. Most of those were relaxed by a learned potential and then loosely by DFT, which in a few left the potential's cell as it was.", "Without spin–orbit coupling, which lowers free atoms of Tl, Pb, Bi and Po, the cohesive energy is too high.", "The formation energy is relative to bcc Cs, fcc Sr (ferromagnetic in r²SCAN+rVV10, unlike the real metal; the moments lower that metal by about 8 meV per Sr atom), fcc Ca and rhombohedral Bi.", "Our list of phases has no other structure of this formula, so none was compared.", "Without spin–orbit coupling, the gap in r²SCAN+rVV10 of a compound of Pb, Bi or Po can be far wider than the real one, as it is in PbTe and Bi₂Te₃.", "With spin–orbit coupling a gap in r²SCAN+rVV10 is usually too narrow, so it needn't be nearer the real one than the gap without."], "values": {"formation_energy_eV_per_atom": -0.908, "energy_above_hull_meV_per_atom": 8, "cohesive_energy_eV_per_atom": 2.71, "band_gap_eV": 1.44, "gap_is_direct": false, "least_direct_gap_eV": 1.47, "density_g_per_cm3": 4.8, "volume_Å3_per_atom": 46.81, "magnetic_order": "none", "formation_energy_with_spin_orbit_eV_per_atom": -0.891, "band_gap_with_spin_orbit_eV": 1.08, "least_direct_gap_with_spin_orbit_eV": 1.08, "dimensions_of_bonding": 3, "is_polar": false, "nearest_neighbours_Å": {"Ca–Bi": 3.31, "Sr–Bi": 3.31, "Cs–Bi": 3.9}, "neighbours": {"Cs": "5 Bi (1 at 3.90 and 4 at 4.25 Å), 2 Sr at 4.31 Å, 2 Ca at 4.31 Å and 4 Cs at 4.63 Å [1 more Bi at 5.02 Å]", "Sr": "4 Bi at 3.31 Å, 4 Ca at 3.97 Å and 4 Cs at 4.31 Å", "Ca": "4 Bi at 3.31 Å, 4 Sr at 3.97 Å and 4 Cs at 4.31 Å", "Bi": "2 Sr at 3.31 Å, 2 Ca at 3.31 Å and 5 Cs (1 at 3.90 and 4 at 4.25 Å) [1 more Cs at 5.02 Å]"}, "lowest_mixture_of_other_formulas": [{"formula": "CsCaBi", "space_group": "P4/nmm", "share_of_atoms": 0.5, "formation_energy_eV_per_atom": -0.924, "structure_is_by_analogy": true}, {"formula": "CsSrBi", "space_group": "P4/nmm", "share_of_atoms": 0.5, "formation_energy_eV_per_atom": -0.908, "structure_is_from": "OQMD"}], "energy_above_that_mixture_meV_per_atom": 8}, "structure": {"cell": {"a": 5.61, "c": 8.922}, "sites": [["Cs", "2g", 0, 0.5, 0.3667], ["Sr", "1a", 0, 0, 0], ["Ca", "1b", 0.5, 0.5, 0], ["Bi", "2g", 0, 0.5, 0.8041]], "relaxed_in": "r²SCAN+rVV10", "before_relaxation": {"source": "a calculated one from the Open Quantum Materials Database", "space_group": "P-4m2", "cell": {"a": 5.548, "c": 9.106}, "sites": [["Cs", "2g", 0, 0.5, 0.366], ["Sr", "1a", 0, 0, 0], ["Ca", "1b", 0.5, 0.5, 0], ["Bi", "2g", 0, 0.5, 0.7982]]}}, "notes_on_the_results": {"notes": ["No moments survive from a start with parallel spins.", "The band gap is indirect, from M to Γ. The least direct gap lies at Γ."], "on_the_method": {"known_error": "On compounds with a large volume per atom in our tests, it missed measured formation enthalpies by 0.06 eV per atom and volumes by 1.7% on average. Its competing phases and elements may have used any of our builds. Put on one zero, their energies agreed within 0.13 meV per atom in nine of ten, but about one magnetic run in fifty ended in another state."}}, "run_times": {"relaxation_and_ground_state": ["The learned potential PET-MAD, first guess at the structure, which DFT may not use (6 atoms): 9 s on 4 vCPUs (AMD EPYC).", "Our DFT code, r²SCAN+rVV10 single point, 2 runs (6 atoms, 36 k-points): 10 s and 12 s (spin-polarised) on 4 vCPUs (Intel Xeon).", "Our DFT code, r²SCAN+rVV10 relaxation (6 atoms, 36 k-points, 6 steps): 25 s on 4 vCPUs (Intel Xeon).", "Our DFT code, r²SCAN+rVV10 relaxation (6 atoms, 150 k-points, 2 steps): 11 s on 16 vCPUs (Intel Xeon).", "Our DFT code, r²SCAN+rVV10 single point with band energies, 2 runs (6 atoms, 36 k-points): 15 s (bands at 16 k-points) and 23 s (bands at 44 k-points) on 4 vCPUs (Intel Xeon).", "Our DFT code, r²SCAN+rVV10+SOC single point with band energies, 2 runs (6 atoms, 36 k-points): 9 s (bands at 10 k-points) and 12 s (with a search for the band edges over many further k-points) on 16 vCPUs (Intel Xeon).", "Together these used 15 vCPU-minutes."]}}